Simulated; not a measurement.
{"formula": "Ni2Rh4Zn", "space_group": "C2/m", "property": "magnetocrystalline anisotropy and orbital moments", "method": {"name": "r²SCAN with spin–orbit coupling, in the projected form, by second variation, summed by tetrahedra, without the spins' canting", "program": "dft", "known_error": "On 20 ferromagnetic metals in our tests, given their measured structures and orders, it had the measured easy direction for 16 and the anisotropy constant within a factor of two for 10, but another order can reverse its sign. r²SCAN has no unique form for spins that can tilt. On 60 random magnets with small cells, in the DFT code but with smearing, older PAW data and coarser k-meshes, the spin–orbit part in its multicollinear form, which we trust less, differed from the projected form's by a median of 21%, and had the other sign for 6."}, "notes": ["The anisotropy field is 2K/M, the magnetic hardness is √(K/μ₀M²), and the bound on the energy product is for a coercivity as large as that field.", "The anisotropy is for 0 K, and includes the dipolar energy. We haven't tested the orbital moments against measurements.", "An element's sites are numbered as they come in the structure.", "The remaining notes are on the crystal's structure and ground state.", "r²SCAN can give a metal moments that are too large, or that the real one lacks, and can choose the wrong order."], "caution": "The crystal's structure or ground state is in some doubt; see the notes after the results.", "values": {"anisotropy_constant_MJ_per_m3": 0.62, "anisotropy_energy_meV_per_magnetic_atom": 0.058, "easy_axis": "b", "hard_axis": "[0.34 0 1]", "direction_is_clear_of_the_k_point_error": true, "anisotropy_field_T": 3.3, "magnetic_hardness_parameter": 1.84, "bound_on_the_energy_product_kJ_per_m3": 46, "spin_magnetisation_T": 0.48, "orbital_moments_μB": {"spins along b": {"Ni": 0.059, "Rh1": 0.032, "Rh2": 0.033}, "spins along [1 0 −0.56]": {"Ni": 0.059, "Rh1": 0.028, "Rh2": 0.035}}}, "structure": {"cell": {"a": 8.377, "b": 3.684, "c": 5.896, "beta": 97.01}, "sites": [["Ni", "4i", 0.1426, 0, 0.4329], ["Rh", "4i", 0.2868, 0, 0.8479], ["Rh", "4i", 0.4262, 0, 0.2935], ["Zn", "2a", 0, 0, 0]], "relaxed_in": "r²SCAN", "starting_structure": "a calculated one from the Alexandria database"}, "ground_state": {"method": "r²SCAN", "program": "dft", "energy_above_hull_meV_per_atom": 56, "magnetic_order": "ferromagnetic", "kind_of_order_is_decided_in_this_method": false}, "notes_on_the_results": {"notes": ["Spin–orbit coupling is added to the collinear state by second variation. In r²SCAN the spin moments within atomic spheres are Ni 0.88, Rh1 0.46, Rh2 0.62 μB. The magnetic atoms are taken to be those of Ni, Rh1 and Rh2.", "The easiest direction is b. Spins along [1 0 −0.56] cost 0.058 meV per magnetic atom more, and along [0.34 0 1], the hardest, 0.222. The barrier between the first two is K = 0.62 MJ/m³, to within about 0.14 from the k-points and how they are summed.", "In meV per magnetic atom, the energy along [1 0 −0.56] less that along b is made of +0.0324 from spin–orbit coupling in second variation with smearing, +0.0260 from removing the smearing and +0.0000 from the dipolar fields between the atoms (without a sample's shape). Half the change in each element's spin–orbit energy is Ni +0.0583, Rh −0.0351, Zn +0.0016. That splits what two elements cause together equally between them, and would add up to the first part if second order were exact. The shares leave out what removing the smearing adds, so they are at best a rough guide to which element causes the anisotropy.", "Orbital moments are means over a site's atoms, projected on orthogonalised (Löwdin) atomic orbitals, in second variation, and positive where parallel to the atom's spin.", "The dipolar part is summed over the spin density of the run without spin–orbit coupling. It leaves out each atom's field on itself, taking an atom to be all the points that lie nearest to it.", "In its projected form, r²SCAN sees the spin density only along the direction that is being tested, so a tilt of the spins away from that direction has no exchange field. Symmetry lets the spins cant when they lie along some of these directions. The projected form leaves out the energy of that canting, which can exceed the whole anisotropy, and reverse its sign.", "The finest k-mesh has 12,960 points. The directions' energies are summed on it by tetrahedra, which have no smearing but converge more slowly with the k-mesh. The density, the spin and orbital moments and the elements' shares have a Gaussian smearing of 0.1 eV. The PAW data and the cutoff, of 528 eV, are the defaults of the DFT code.", "The remaining notes are on the crystal's structure and ground state.", "The magnetic order is undecided, since the lowest states are too close to rank with confidence."]}, "run_times": {"this_property": ["r²SCAN single point (7 atoms, 480 k-points, spin-polarised): 3.0 min on 8 vCPUs (Intel Xeon).", "NumPy and SciPy, dipolar sum over the spin density: 4 s on 8 vCPUs (Intel Xeon).", "r²SCAN single point with force-theorem magnetic anisotropy, continued from the converged state, 2 runs (7 atoms, 480 k-points, spin-polarised): 8.6 min (3,840-point k-mesh for the non-self-consistent bands) and 9.7 min (12,960-point k-mesh for the non-self-consistent bands) on 8 vCPUs (Intel Xeon).", "Together these used 2.8 vCPU-hours."]}}